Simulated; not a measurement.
{"formula": "MnCoNiSi", "space_group": "F-43m", "property": "magnetic moments under pressure", "method": {"name": "r²SCAN, from cells of slightly less and more volume with the shape and atoms relaxed, at 0 K", "program": "dft", "known_error": "In our tests of r²SCAN on three strongly magnetic metals, the net moment's fall with pressure was within 12% of the measured one in two of them, but three times too small in YFe₂, and in 29 crystals whose d ln m/d ln V was 1 or more, another meta-GGA found no magnetic order in half, and typically differed by a factor of two in the rest."}, "notes": ["The remaining notes are on the crystal's structure and ground state.", "r²SCAN puts the magnetic metals Cr, Fe and Co too low in energy beside many of their compounds, so one that has been made can seem unstable, most of all where that element is among its competing phases.", "r²SCAN can give a metal moments that are too large, or that the real one lacks, and can choose the wrong order."], "structure": {"cell": {"a": 5.672}, "sites": [["Mn", "4a", 0, 0, 0], ["Co", "4c", 0.25, 0.25, 0.25], ["Ni", "4d", 0.75, 0.75, 0.75], ["Si", "4b", 0.5, 0.5, 0.5]], "relaxed_in": "r²SCAN", "starting_structure": "a calculated one from the Open Quantum Materials Database"}, "values": {"log_moment_slope_with_log_volume": 0.51, "hydrostatic_bulk_modulus_GPa": 193}, "ground_state": {"method": "r²SCAN", "program": "dft", "energy_above_hull_meV_per_atom": 43, "magnetic_order": "ferromagnetic"}, "notes_on_the_results": {"notes": ["With 2% less and more volume (steps of 0.02 in ln V), and the shape and atoms relaxed, in the same magnetic order, the pressure changes by +4.02 and −3.70 GPa, which is a bulk modulus of 193 GPa.", "The integral of the spin density's size, which is 1.56 μB per atom, changes by −1.09% when squeezed and by +0.94% when stretched, so d ln m/d ln V is 0.51. The net moment changes by −0.055 and +0.043 μB per formula unit."]}, "run_times": {"this_property": ["r²SCAN relaxation in a fixed cell, 3 runs (4 atoms, 17×17×17 k-mesh, spin-polarised, 1 step): 13 to 19 s each on 16 vCPUs (Intel Xeon), summing to 48 s."]}}